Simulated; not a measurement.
{"formula": "ZnNi3O7", "space_group": "R-3", "property": "band gap", "method": {"name": "HSE06, without phonons or spin–orbit coupling, but for the values that name the coupling", "program": "dft", "known_error": "In our tests on eight compounds of Cr, Fe, Co or Ni without moments, HSE06's gap was always wider than the measured one, by 0.5 to 2.3 eV, about as much as it lay above plain r²SCAN's."}, "notes": ["If this gap lies between the filled and the empty d levels of Ni, HSE06 may overstate it, since in pyrite it sets such levels over 1 eV farther apart than GW does (Zhang and Jiang, 2021, Front. Chem. 9, 747972).", "HSE06's band edges were sought on its k-mesh, at points where the ground state's bands lie at or near their edges, and where its own levels pointed to a narrower gap. So a place that symmetry doesn't fix is usually taken from those bands, and is only rough.", "Coordinates of k are in the reciprocal axes of the conventional cell."], "structure": {"cell": {"a": 7.371, "c": 14.057}, "sites": [["Zn", "6c", 0, 0, 0.1249], ["Ni", "18f", 0.0474, 0.2403, 0.6663], ["O", "6c", 0, 0, 0.2645], ["O", "18f", 0.0453, 0.2378, 0.4007], ["O", "18f", 0.0534, 0.2643, 0.927]], "relaxed_in": "r²SCAN+U (U = 2.4 eV on Ni)", "starting_structure": "a guess, made by putting other elements into another crystal's structure, and relaxing or resizing it with learned potentials"}, "values": {"band_gap_eV": 2.68, "gap_type": "indirect, but nearly direct", "valence_top_at": "near k = (0.11, 0.44, 0.33)", "conduction_bottom_at": "near k = (0.32, 0.11, 0.07)", "least_direct_gap_eV": 2.71, "least_direct_gap_at": "near k = (0.32, 0.11, 0.07)", "band_gap_with_spin_orbit_eV": 2.67}, "ground_state": {"method": "r²SCAN+U", "program": "dft", "energy_above_hull_meV_per_atom": 115, "band_gap_eV": 1.45, "magnetic_order": "none"}, "notes_on_the_results": {"notes": ["At their nearest, the two edges' k-points lie 0.29 Å⁻¹ apart.", "The gap with spin–orbit coupling is HSE06's, less the 0.01 eV that the coupling takes from the gap in r²SCAN on this structure."]}, "run_times": {"this_property": ["HSE06 single point with band energies (22 atoms, 81 k-points, bands at 4 k-points): 14 min on 16 vCPUs (AMD EPYC).", "r²SCAN single point (22 atoms, 50 k-points): 10 s on 4 vCPUs (AMD EPYC).", "r²SCAN single point (22 atoms, 175 k-points): 7 s on 16 vCPUs (AMD EPYC).", "r²SCAN single point with band energies, 2 runs (22 atoms, 50 k-points): 6 s (bands at 38 k-points) and 11 s (bands at 82 k-points) on 16 vCPUs (AMD EPYC).", "r²SCAN single point with band energies (22 atoms, 50 k-points, bands at 30 k-points): 20 s on 4 vCPUs (AMD EPYC).", "r²SCAN+SOC single point with band energies (22 atoms, 50 k-points, with a search for the band edges): 8.1 min on 16 vCPUs (AMD EPYC).", "Together these used 6.0 vCPU-hours.", "Of these, the runs added for a hybrid functional used 3.7 vCPU-hours.", "Of these, the runs added for a study of the band edges with spin–orbit coupling used 2.3 vCPU-hours."]}}